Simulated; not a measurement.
{"material": "amorphous Ti₀.₉Si₀.₁O₂ on Si₃Ge", "family": "amorphous insulators on silicon, germanium and other cubic channels", "design": {"channel": "Si3Ge", "host": "Ti", "guest": "Si", "share": 0.1, "nitrogen": 0}, "what": "one cell of amorphous Ti₀.₉Si₀.₁O₂", "formula": "Ti32O72Si4", "method": "Quenched from the melt with the learned potential PET-MAD, which also gave the vibrations, and relaxed with its cell in r²SCAN (our DFT code). The gap with vibrations is from one snapshot, so its difference from the gap at rest is noisy. A gap is at Γ. It passes over one filled level for every 20 anions, and up to as many empty ones that are spread over fewer than ten atoms. The number of empty levels that are passed over is 0 in r²SCAN, 0 in HSE06, and in dielectric-dependent PBE0 0 at rest and 2 in the snapshot. So those four gaps may not all end on the same level. With no empty level passed over in each, and the same filled ones, the gaps would be 3.40, 4.60, 5.42 and 5.27 eV. Our DFT code is version 0.2.0, and VASP is version 6.6.1, in our patched build r10. PET-MAD gives forces in two ways, as the gradient of its energy and by a quicker direct prediction, which needn't agree with it. This cell was quenched with the gradient, and the glasses in the method's own check against measurements with the direct forces. The optical permittivity is from r²SCAN in VASP.", "check_against_measurements": {"summary": "This method failed its check, against internal photoemission from one group on 12 channels and photoemission from seven groups on silicon. Between channels, a change in the insulator's conduction edge over the channel's valence edge was 0.68 eV off (root mean square), where 0.5 was allowed and predicting no change gives 0.70. A change of insulator was 0.69 eV off for electrons, against 0.64, and 0.87 for holes, against 0.92. Without silica, both were about twice as far off as predicting no change. Against internal photoemission, the conduction edges of insulators other than silica lay 0.5 eV too low on silicon, on average, and 0.5 eV too high on germanium. Barriers for holes were 0.7 eV too high on average, and Al₂O₃'s and HfO₂'s on silicon 0.9 to 2.3 eV too high. Nine of the alloy channels weren't compared, SiGe among them. The channel's gap, which the barrier for electrons subtracts, is unchecked, as are the density, the permittivity and the bonds.", "properties": {}}, "caveats": ["By our own rule, a cell is partly crystallised if its cations' strongest Bragg peak is over half a perfect crystal's. Glassy ones have 0.15 to 0.4 of it, and some lie between.", "The hybrid's gaps of these glasses can miss those of real films by about 2 eV either way. Silica's is 9.9 eV against a measured 8.9 (Afanas'ev and Stesmans, 2000)."], "quench_ps": 14.4, "partly_crystallised": false, "density_g_cm3": 2.877, "optical_permittivity_zz": 3.914, "gap_ev": {"r2scan": 3.405, "hse06": 4.598, "dielectric_dependent_pbe0": 5.418, "dielectric_dependent_pbe0_with_vibrations": 5.493}, "cations": {"Si": {"anions_around": 4.0, "median_bond_angstrom": 1.625}, "Ti": {"anions_around": 5.094, "median_bond_angstrom": 1.884}}, "largest_force_left_ev_angstrom": 0.021, "structure_from_learned_potential": {"lattice_angstrom": [[11.696, 0.0, 0.0], [0.0, 11.696, 0.0], [0.0, 0.0, 11.696]], "sites_fractional": [["Ti", 0.6629, 0.9913, 0.7144], ["Si", 0.8348, 0.9277, 0.528], ["Ti", 0.0507, 0.3356, 0.4292], ["O", 0.8648, 0.497, 0.9639], ["Ti", 0.0412, 0.3288, 0.1502], ["O", 0.527, 0.6349, 0.0416], ["Ti", 0.3907, 0.6007, 0.9682], ["O", 0.7232, 0.2191, 0.1228], ["O", 0.8603, 0.0358, 0.9994], ["O", 0.2601, 0.8877, 0.8831], ["O", 0.9168, 0.6562, 0.1267], ["Ti", 0.9428, 0.0607, 0.3169], ["O", 0.1272, 0.0755, 0.8462], ["O", 0.4299, 0.6996, 0.5812], ["O", 0.5157, 0.6092, 0.3773], ["O", 0.8767, 0.4048, 0.184], ["O", 0.1962, 0.2944, 0.4773], ["O", 0.5197, 0.9001, 0.6964], ["Si", 0.404, 0.6676, 0.4498], ["Ti", 0.5384, 0.2526, 0.5868], ["Si", 0.0041, 0.502, 0.9406], ["Ti", 0.5555, 0.618, 0.2109], ["O", 0.4936, 0.7966, 0.8717], ["O", 0.4536, 0.2611, 0.1136], ["Ti", 0.8184, 0.5333, 0.1231], ["O", 0.8685, 0.3475, 0.4049], ["O", 0.1117, 0.8339, 0.0719], ["Ti", 0.1685, 0.1693, 0.9602], ["Ti", 0.1559, 0.9493, 0.7579], ["O", 0.7258, 0.9037, 0.4413], ["O", 0.8409, 0.9707, 0.237], ["O", 0.6359, 0.6637, 0.701], ["O", 0.4168, 0.6049, 0.8129], ["O", 0.3265, 0.359, 0.2975], ["O", 0.357, 0.7668, 0.3694], ["Ti", 0.4449, 0.2397, 0.8668], ["O", 0.2208, 0.0475, 0.0465], ["Ti", 0.0121, 0.3525, 0.6992], ["O", 0.4477, 0.3557, 0.483], ["Ti", 0.8126, 0.3791, 0.5526], ["Ti", 0.8648, 0.179, 0.0376], ["O", 0.4725, 0.1544, 0.4771], ["O", 0.3177, 0.9615, 0.6999], ["O", 0.8157, 0.2665, 0.9178], ["O", 0.7043, 0.6051, 0.2114], ["Ti", 0.6016, 0.3229, 0.1281], ["Ti", 0.4267, 0.0192, 0.5792], ["O", 0.8911, 0.8169, 0.9324], ["O", 0.8803, 0.8179, 0.5988], ["O", 0.3236, 0.5535, 0.4374], ["O", 0.1019, 0.0051, 0.6211], ["Ti", 0.2249, 0.074, 0.2052], ["O", 0.6481, 0.3398, 0.2781], ["O", 0.0498, 0.8364, 0.7686], ["O", 0.2855, 0.1106, 0.5358], ["O", 0.0063, 0.4228, 0.5577], ["O", 0.019, 0.1798, 0.4421], ["O", 0.4432, 0.9358, 0.4591], ["O", 0.5635, 0.1009, 0.6453], ["O", 0.3329, 0.4696, 0.0324], ["O", 0.4839, 0.4739, 0.2073], ["Ti", 0.3378, 0.2307, 0.4265], ["O", 0.1988, 0.2522, 0.1346], ["O", 0.7725, 0.1371, 0.3539], ["Ti", 0.8992, 0.7884, 0.7515], ["Ti", 0.7069, 0.994, 0.3165], ["Ti", 0.7191, 0.3851, 0.9127], ["O", 0.3219, 0.1382, 0.3045], ["O", 0.0651, 0.4451, 0.053], ["O", 0.3218, 0.7247, 0.033], ["O", 0.2939, 0.2564, 0.9175], ["O", 0.0221, 0.2231, 0.0099], ["O", 0.4477, 0.0874, 0.8566], ["Ti", 0.7919, 0.2789, 0.2809], ["Ti", 0.1305, 0.1399, 0.5582], ["Ti", 0.2596, 0.872, 0.0423], ["O", 0.7854, 0.0197, 0.62], ["O", 0.6647, 0.8627, 0.0315], ["O", 0.0898, 0.0407, 0.2639], ["O", 0.0506, 0.6324, 0.9335], ["O", 0.082, 0.3854, 0.288], ["O", 0.5616, 0.9806, 0.2683], ["O", 0.93, 0.2017, 0.2045], ["O", 0.7724, 0.5255, 0.58], ["O", 0.1045, 0.2329, 0.6805], ["O", 0.4249, 0.93, 0.0175], ["Ti", 0.3327, 0.3502, 0.1358], ["Ti", 0.9937, 0.7443, 0.0242], ["Si", 0.744, 0.5764, 0.7057], ["Ti", 0.52, 0.8103, 0.0367], ["O", 0.6795, 0.0411, 0.8569], ["O", 0.4621, 0.2893, 0.7219], ["O", 0.7033, 0.4711, 0.7866], ["O", 0.0405, 0.4342, 0.8273], ["O", 0.305, 0.9309, 0.2091], ["O", 0.6819, 0.4457, 0.0591], ["Ti", 0.4112, 0.937, 0.837], ["Ti", 0.4953, 0.7132, 0.7242], ["O", 0.5064, 0.7768, 0.2018], ["O", 0.5788, 0.306, 0.9348], ["Ti", 0.4299, 0.8902, 0.3009], ["O", 0.866, 0.3108, 0.6833], ["Ti", 0.7644, 0.9273, 0.9331], ["Ti", 0.4268, 0.4593, 0.3689], ["O", 0.757, 0.8637, 0.7808], ["O", 0.8583, 0.6382, 0.7544], ["O", 0.6754, 0.3085, 0.5523], ["O", 0.9358, 0.9754, 0.4464]]}, "structure_after_r2scan": {"lattice_angstrom": [[11.489, -0.353, 0.021], [-0.353, 12.073, 0.067], [0.021, 0.067, 11.647]], "sites_fractional": [["Ti", 0.6601, 0.9904, 0.7136], ["Si", 0.8277, 0.9299, 0.5251], ["Ti", 0.0532, 0.3349, 0.4263], ["O", 0.8651, 0.4973, 0.9584], ["Ti", 0.055, 0.3361, 0.1414], ["O", 0.5308, 0.6426, 0.0493], ["Ti", 0.3971, 0.6071, 0.9639], ["O", 0.7275, 0.2033, 0.1203], ["O", 0.8733, 0.0406, 0.9901], ["O", 0.2579, 0.8837, 0.8862], ["O", 0.9127, 0.652, 0.1219], ["Ti", 0.9373, 0.0686, 0.3153], ["O", 0.1345, 0.0724, 0.8554], ["O", 0.427, 0.702, 0.5881], ["O", 0.518, 0.609, 0.3903], ["O", 0.8756, 0.4065, 0.1821], ["O", 0.1965, 0.2937, 0.4844], ["O", 0.5217, 0.8889, 0.7095], ["Si", 0.4038, 0.6599, 0.4597], ["Ti", 0.5441, 0.2442, 0.5775], ["Si", 0.0077, 0.5116, 0.9364], ["Ti", 0.5534, 0.6216, 0.2197], ["O", 0.4868, 0.7874, 0.8832], ["O", 0.453, 0.2716, 0.1153], ["Ti", 0.8137, 0.526, 0.1225], ["O", 0.8742, 0.347, 0.4035], ["O", 0.1072, 0.8355, 0.0752], ["Ti", 0.1787, 0.1712, 0.9641], ["Ti", 0.1558, 0.9556, 0.761], ["O", 0.7133, 0.9086, 0.4408], ["O", 0.8266, 0.9824, 0.2347], ["O", 0.6382, 0.6623, 0.6945], ["O", 0.4215, 0.6022, 0.8092], ["O", 0.3292, 0.3529, 0.3082], ["O", 0.3564, 0.7503, 0.3741], ["Ti", 0.4561, 0.2264, 0.8611], ["O", 0.2329, 0.0643, 0.0604], ["Ti", 0.0147, 0.3597, 0.7019], ["O", 0.4539, 0.3514, 0.4884], ["Ti", 0.8208, 0.3871, 0.5515], ["Ti", 0.8722, 0.1789, 0.0351], ["O", 0.4689, 0.1542, 0.4644], ["O", 0.317, 0.9639, 0.7012], ["O", 0.8289, 0.2727, 0.9206], ["O", 0.7003, 0.5908, 0.2138], ["Ti", 0.6117, 0.3018, 0.112], ["Ti", 0.411, 0.026, 0.5717], ["O", 0.885, 0.8164, 0.9316], ["O", 0.8697, 0.823, 0.595], ["O", 0.3221, 0.5434, 0.4563], ["O", 0.094, 0.0142, 0.6297], ["Ti", 0.223, 0.0421, 0.2136], ["O", 0.6513, 0.3363, 0.2625], ["O", 0.0451, 0.8417, 0.7685], ["O", 0.2786, 0.1175, 0.5416], ["O", 0.0109, 0.4208, 0.5566], ["O", 0.0164, 0.1806, 0.4397], ["O", 0.4178, 0.9357, 0.4571], ["O", 0.556, 0.09, 0.635], ["O", 0.3487, 0.4741, 0.0212], ["O", 0.4607, 0.4904, 0.2185], ["Ti", 0.3339, 0.2305, 0.4238], ["O", 0.2076, 0.2912, 0.1191], ["O", 0.7688, 0.1415, 0.3552], ["Ti", 0.8922, 0.7924, 0.748], ["Ti", 0.6966, 0.0023, 0.3186], ["Ti", 0.7324, 0.3851, 0.9058], ["O", 0.2997, 0.1376, 0.3043], ["O", 0.0671, 0.4564, 0.0481], ["O", 0.3116, 0.7144, 0.0369], ["O", 0.3062, 0.2495, 0.9035], ["O", 0.033, 0.2271, 0.0089], ["O", 0.4528, 0.0765, 0.8595], ["Ti", 0.7946, 0.2802, 0.2779], ["Ti", 0.1198, 0.1472, 0.5648], ["Ti", 0.2626, 0.8526, 0.0435], ["O", 0.7851, 0.02, 0.617], ["O", 0.6704, 0.8719, 0.0355], ["O", 0.0738, 0.0313, 0.2532], ["O", 0.0497, 0.642, 0.9291], ["O", 0.0889, 0.3863, 0.2871], ["O", 0.5492, 0.9798, 0.2673], ["O", 0.9341, 0.2101, 0.2012], ["O", 0.7716, 0.5243, 0.5768], ["O", 0.0886, 0.2338, 0.6872], ["O", 0.4252, 0.9204, 0.0239], ["Ti", 0.3482, 0.3713, 0.1421], ["Ti", 0.9883, 0.7448, 0.0205], ["Si", 0.7414, 0.5762, 0.7015], ["Ti", 0.526, 0.81, 0.0443], ["O", 0.6839, 0.0404, 0.8543], ["O", 0.4773, 0.2754, 0.7164], ["O", 0.6969, 0.4742, 0.786], ["O", 0.0478, 0.4496, 0.8225], ["O", 0.297, 0.9083, 0.2152], ["O", 0.6801, 0.4363, 0.0505], ["Ti", 0.4134, 0.9299, 0.8409], ["Ti", 0.5009, 0.7157, 0.7272], ["O", 0.512, 0.7745, 0.2094], ["O", 0.5928, 0.2885, 0.9315], ["Ti", 0.4249, 0.878, 0.3066], ["O", 0.8606, 0.3313, 0.6934], ["Ti", 0.7721, 0.932, 0.93], ["Ti", 0.4234, 0.4588, 0.3831], ["O", 0.7549, 0.8693, 0.7798], ["O", 0.8571, 0.6428, 0.7508], ["O", 0.6861, 0.3, 0.5445], ["O", 0.9311, 0.9793, 0.4418]]}, "run_times": ["r²SCAN and HSE06 on the channel's crystal in our DFT code (8 atoms): 120 s on 16 vCPUs (Intel Xeon).", "melt and quench of the insulator on the channel with PET-MAD, 10 runs (224 atoms): 777 to 1,998 s each on 16 vCPUs (AMD EPYC, Intel Xeon).", "r²SCAN relaxation of the stack in our DFT code, 10 runs (224 atoms): 154 to 647 s each on 16 vCPUs (AMD EPYC, Intel Xeon).", "melt, quench and vibrations of the glass with PET-MAD, on its energy's gradient, 6 runs (108 atoms): 4,303 to 5,772 s each on 4 vCPUs (AMD EPYC).", "r²SCAN relaxation of the glass in our DFT code, 6 runs (108 atoms): 199 to 371 s each on 16 vCPUs (AMD EPYC, Intel Xeon).", "levels of the glass in our DFT code, once with HSE06 and twice with dielectric-dependent PBE0, 6 runs (108 atoms): 349 to 1,099 s each on 16 vCPUs (AMD EPYC, Intel Xeon)."]}